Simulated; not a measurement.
{"formula": "C12H10Cl2CsN2O4", "space_group": "P-1", "property": "band gap", "method": {"name": "HSE06, without phonons or spin–orbit coupling, but for the values that name the coupling", "program": "dft"}, "notes": ["Coordinates of k are in the reciprocal axes of the conventional cell."], "values": {"band_gap_eV": 0.77, "gap_type": "direct", "valence_top_at": "zone-boundary point k = (0.5, 0, −0.5)", "conduction_bottom_at": "zone-boundary point k = (0.5, 0, −0.5)", "least_direct_gap_eV": 0.77, "band_gap_with_spin_orbit_eV": 0.77}, "structure": {"cell": {"a": 5.947, "b": 10.595, "c": 12.365, "alpha": 108.86, "beta": 92.58, "gamma": 90.78}, "sites": [["Cs", "2i", 0.252, 0.4687, 0.1254], ["C", "2i", 0.2289, 0.0425, 0.9828], ["C", "2i", 0.21, 0.6124, 0.4448], ["C", "2i", 0.2315, 0.9269, 0.879], ["C", "2i", 0.2453, 0.014, 0.0899], ["C", "2i", 0.2417, 0.7995, 0.8825], ["C", "2i", 0.2551, 0.1266, 0.1902], ["C", "2i", 0.2566, 0.8848, 0.0939], ["C", "2i", 0.2579, 0.1625, 0.5456], ["C", "2i", 0.2572, 0.7701, 0.9903], ["C", "2i", 0.2702, 0.8605, 0.1998], ["C", "2i", 0.3885, 0.7226, 0.4922], ["C", "2i", 0.4221, 0.2792, 0.5841], ["O", "2i", 0.1841, 0.3475, 0.8607], ["O", "2i", 0.2158, 0.159, 0.9807], ["O", "2i", 0.275, 0.6546, -0.0076], ["O", "2i", 0.4001, 0.3721, 0.6725], ["N", "2i", 0.2614, 0.2211, 0.2703], ["N", "2i", 0.2791, 0.8421, 0.2872], ["H", "2i", 0.088, 0.6164, 0.5091], ["H", "2i", 0.1178, 0.624, 0.3703], ["H", "2i", 0.1207, 0.1752, 0.6034], ["H", "2i", 0.1917, 0.1493, 0.4585], ["H", "2i", 0.2015, 0.2588, 0.8657], ["H", "2i", 0.2504, 0.3475, 0.7899], ["H", "2i", 0.2836, 0.5138, 0.4195], ["H", "2i", 0.3147, 0.8211, 0.5125], ["H", "2i", 0.3474, 0.0718, 0.5418], ["H", "2i", 0.4664, 0.7203, 0.5736], ["Cl", "2i", 0.2265, 0.9627, 0.7536], ["Cl", "2i", 0.2422, 0.6634, 0.7618]], "relaxed_in": "r²SCAN+rVV10", "starting_structure": "a measured one from the Crystallography Open Database"}, "ground_state": {"method": "r²SCAN+rVV10", "program": "dft", "energy_above_hull_meV_per_atom": 339, "band_gap_eV": 0.52, "magnetic_order": "none"}, "notes_on_the_results": {"notes": ["The valence bands are as high at the zone-boundary point k = (0.5, −0.5, 0), to within 0.01 eV.", "Spin–orbit coupling doesn't change the gap in r²SCAN on this structure, and so is taken not to change HSE06's."], "on_the_method": {"known_error": "In our tests on 27 semiconductors to which it gave under 1 eV, HSE06 missed the measured gap by 0.2 eV on average."}}, "run_times": {"this_property": ["HSE06 single point with band energies (62 atoms, 12 k-points, bands at 5 k-points): 61 s on 32 vCPUs (AMD EPYC).", "r²SCAN single point, 2 runs (62 atoms): 10 s (16 k-points) and 26 s (60 k-points) on 16 vCPUs (AMD EPYC).", "r²SCAN single point with band energies, 2 runs (62 atoms, 36 k-points): 38 s (bands at 58 k-points) and 1.7 min (bands at 112 k-points) on 16 vCPUs.", "r²SCAN+SOC single point with band energies (62 atoms, 24 k-points, with a search for the band edges over many further k-points): 49 s on 16 vCPUs (AMD EPYC).", "Together these used 92 vCPU-minutes.", "Of these, the runs added for a study of the band edges with spin–orbit coupling (methods run: r²SCAN, r²SCAN+SOC) used 60 vCPU-minutes.", "A calculation may also rest on runs that weren't added for it."]}}